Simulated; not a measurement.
{"formula": "ScRu2Al", "space_group": "Imm2", "property": "Mössbauer parameters", "of": {"nucleus": "99Ru"}, "method": {"name": "r²SCAN", "program": "dft", "known_error": "In our tests its isomer shifts missed 11 measured ones by 0.06 mm/s on average, of a range of 1.9."}, "notes": ["The parameters are for atoms at rest. Velocities are for the γ ray of 89.4 keV. The coupling is eQVzz, for the excited level's tabulated quadrupole moment Q of +231 mb (Stone, IAEA, INDC(NDS)-0833, 2021). A site's number counts its element's sites in the structure's order.", "The isomer shift is against Ru metal, from the density at the nucleus by a straight line that is fitted to the measured shifts of 11 sites. Four of those are complex ions, which we calculated in salts of our own choice. We haven't compared this nucleus's calculated couplings with measured ones."], "caution": "The crystal's structure or ground state is in some doubt; see the notes after the results.", "values": {"sites": {"Ru1": {"isomer_shift_mm_per_s": -0.12, "quadrupole_coupling_mm_per_s": 0.56, "Vzz_1e21_V_per_m2": 7.19, "asymmetry": 0.33, "Vzz_axis": "along b"}, "Ru2": {"isomer_shift_mm_per_s": -0.29, "quadrupole_coupling_mm_per_s": -0.47, "Vzz_1e21_V_per_m2": -6.08, "asymmetry": 0.38, "Vzz_axis": "along b"}}, "mean_isomer_shift_mm_per_s": -0.21}, "structure": {"cell": {"a": 3.078, "b": 4.232, "c": 9.213}, "sites": [["Sc", "2a", 0, 0, 0], ["Ru", "2a", 0, 0, 0.4901], ["Ru", "2b", 0, 0.5, 0.7544], ["Al", "2b", 0, 0.5, 0.2263]], "relaxed_in": "r²SCAN", "starting_structure": "a calculated one from the Alexandria database"}, "ground_state": {"method": "r²SCAN", "program": "dft", "energy_above_hull_meV_per_atom": 72, "magnetic_order": "none"}, "notes_on_the_results": {"notes": ["By Löwdin's projections, Ru1's d orbitals hold 7.46 electrons, and dxy + dx²−y² − (dxz + dyz)/2 − dz² is −0.33, with z along the axis of Vzz; Ru2's d orbitals hold 7.48 electrons, and dxy + dx²−y² − (dxz + dyz)/2 − dz² is −0.34, with z along the axis of Vzz. These counts move charge from anions to cations, so they compare only between sites with like neighbours, and to about 0.03 electron. A positive imbalance makes Vzz more positive, but uneven p orbitals, which aren't counted, often outweigh it.", "The remaining notes are on the crystal's structure and ground state.", "Another structure of this formula, one from Alexandria in space group P4/mmm, lies 64 meV per atom below the crystal."]}, "run_times": {"this_property": ["r²SCAN single point with electric field gradients, 2 runs (4 atoms): 27 s (6,561 k-points) and 44 s (17,496 k-points) on 16 vCPUs (Intel Xeon).", "r²SCAN single point (4 atoms, 3,888 k-points): 68 s on 4 vCPUs (Intel Xeon).", "Together these used 23 vCPU-minutes."]}}